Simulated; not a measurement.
{"step": "Ir(acac)(CO)2* → Ir(CH3C(O)CC(CH3)O)(CO)2* + H*", "covered_by": "Al*, 8 in the cell, or 4.4 a nm²", "abbreviations": {"acac": "acetylacetonate, C5H7O2"}, "face": "Ir(211)", "about": "Part of a network of reactions for the thermal atomic layer deposition of Ir on itself. The slab was cut from the crystal at rev-vdW-DF2's lattice (a = 3.859 Å), and is 8.5 Å thick, with its lowest 50% of atoms held. It has (111) terraces three atoms wide, between (100) steps. In rev-vdW-DF2's tests of this slab with Cl, CO and an adatom, a finer k-mesh than the energies' moved an energy of adsorption by up to 0.008 eV (0.4%), a wider cell (where the site was the same) by 0.009 eV (0.5%), and more held layers by 0.02 eV (1.2%), where the percentages are of those energies' mean size.", "method": "Plane-wave PAW DFT in our DFT code. rev-vdW-DF2 made the structures and vibrations, from starts that learned potentials proposed, and r²SCAN+rVV10, optB88-vdW and RPBE are single points on those structures. optB88-vdW is close kin to rev-vdW-DF2, so their agreement shows little. RPBE has no dispersion, so it binds large fragments too weakly, to the slab and to each other. A star marks what is adsorbed. Energies are electronic, with no zero-point energy unless they say so. PET-MAD ran with D3 dispersion. The slab is Ir120, with its lowest 60 atoms held, in a cell of 1.82 nm² by 27.5 Å, with a dipole correction. Its k-mesh is 2×2 shifted for structures and 2×2 shifted for energies, which are extrapolated from a Gaussian smearing of 0.2 eV. Each energy had a search for lower electronic states. rev-vdW-DF2's also tested for a magnet, and the other methods have spin only where it found one. In a bond or a structure the slab's atoms are marked (s) and the layer's (l), and z is from the slab's highest atom under the layer alone. Atoms count as bonded within 1.22 times the sum of their covalent radii plus 0.1 Å, and hollows of different stacking aren't told apart. Wavenumbers are with the slab held still, so by the reduced mass the stretch of a bond to one of its atoms is too low, by up to about half where that atom is much the lighter. The layer is held still too, so the stretch of a heavy atom's bond to one of its light atoms can be several times too low. The layer serves as the surface. Its atoms stay near their places in the lowest arrangement found in which all touch the slab, and none of the slab's moves by over about 1.8 Å. Each energy is taken against that layer alone. Whatever the equation names is added to the whole layer. Whether such a layer would form, or last at a process's temperature, isn't tested here. Each reactant and product is at its lowest found, in a cell of its own with the whole layer.", "the_layer_alone_in_rev-vdW-DF2": {"copies_by_their_bonds": {"Al to 5 Ir": 8}, "contacts_of_bonding_length_between_copies": {"Al–Al": 6}}, "search": "The learned potential PET-MAD began 18 scans and 40 guesses with the bonds half made, and refined the lowest. DFT tried 1 of its lowest paths, and a lower one may exist. Moves between sites are taken to be faster than the step.", "known_errors": ["Against 15 barriers of small molecules on Ru, Rh, Ir and NiAl, derived from measurements (three are those of functionals that match molecular beams, one of them RPBE), the mean absolute error was 0.41 eV (46% of the mean size) in rev-vdW-DF2, 0.50 (55%) in r²SCAN+rVV10, 0.35 (39%) in optB88-vdW and 0.16 (18%) in RPBE. On average rev-vdW-DF2 put the 7 from the gas 0.56 eV (77%) too low, the 5 splittings on the surface 0.29 eV (31%) too low and the 3 recombinations 0.28 eV (22%) too high. In rev-vdW-DF2, 29 differences between them of over 0.2 eV (0.87 on average) were 58% off, and 86% had the right sign. So rev-vdW-DF2 missed our pass mark (0.2 eV and 25%, with differences under 50% off and 85% right in sign). RPBE met it. Trends between faces are barely tested. No measured case had a halogen, a precursor or a large ligand, or was on Mo or a silicide.", "In all 26 whole reactions that were checked against tabulated enthalpies (of metal halides, carbonyls and RuO₄), all four methods put the way from the gaseous precursor to the film too far uphill, by a mean 1.6 to 1.9 eV a molecule (47% to 57% of the mean size). Their spread doesn't show this error, and how it's shared among the steps is unknown.", "That check is of clean faces. Among spectators only two values were checked, water's binding among O on Ru and CO's barrier to burning among O on Rh (with 0.44 of a layer, against the measured 0.5), and the mean absolute error was 0.18 eV (20% of the mean size) in rev-vdW-DF2, 0.33 (37%) in r²SCAN+rVV10, 0.18 (21%) in optB88-vdW and 0.27 (30%) in RPBE. These are too few for a pass.", "A lower arrangement may exist. A fragment that is no step's reactant has seldom had such a start.", "Of 161 random states and tops on covered faces, a search twice as long from another seed found one lower by over 0.1 eV for 29 (18%), by 1.12 eV at most, and only a higher one for 25. It found one for 1 of the 2 that had none.", "In 14 random cases with no spin in the narrower cells, VASP's r²SCAN+rVV10 gave the saddles' heights over their two ends within 0.008 eV of this program's on average (1.0% of their mean size), and 0.04 eV at worst."], "outcome": "On the lowest proposed path DFT couldn't converge this step's saddle, so the barrier is only an estimate, which may be too high or too low. The top is no stationary point: DFT relaxed it with its reacting coordinates held where PET-MAD's path was highest, and with springs on any other bond within the adsorbate that was about to part. Its distances from the slab were held too, as a first relaxation slid away from that point or was otherwise unsound. ", "top_above_the_reactants_eV": {"clean": {"rev-vdW-DF2": 1.04, "r²SCAN+rVV10": 1.1, "optB88-vdW": 1.12, "RPBE": 0.93}}, "top_above_the_free_molecule_eV": {"clean": {"rev-vdW-DF2": -3.32, "r²SCAN+rVV10": -3.99, "optB88-vdW": -3.12, "RPBE": -1.04}}, "in_rev-vdW-DF2": {"apart": {"Ir(acac)(CO)2*": "Ir to 1 Al and 2 Ir; O to 1 Ir; O to 1 Al (×2); C to 1 Al and 1 Ir"}, "at_the_top": {"bonds_to_the_slab_Å": {"Ir1–Al(l)": [2.44], "Ir1–Ir(s)": [2.67], "C6–Ir(s)": [2.31], "O7–Al(l)": [1.96], "C8–Ir(s)": [2.13, 2.19], "H9–Ir(s)": [1.69], "C10–Ir(s)": [2.17], "C10–Al(l)": [2.54], "O15–Al(l)": [1.84, 1.93], "C16–Ir(s)": [1.97], "C16–Al(l)": [2.31], "O17–Al(l)": [1.82]}, "own_bonds_Å": {"C2–C6": 1.53, "Ir1–O7": 2.23, "C6–O7": 1.42, "C6–C8": 1.5, "C8–H9": 1.35, "C8–C10": 1.51, "C10–C11": 1.51, "C10–O15": 1.47, "Ir1–C16": 1.93, "C16–O17": 1.31, "Ir1–C18": 1.86, "C18–O19": 1.16}, "bader_charge_e": -3.0, "bader_charges_e": {"Ir1": 0.04, "C2": 0.03, "C6": 0.4, "O7": -1.21, "C8": -0.22, "C10": 0.27, "C11": 0.03, "O15": -1.39, "C16": 0.39, "O17": -1.29, "C18": 0.94, "O19": -1.11}, "work_function_eV": {"the_layer_alone": 4.86, "with_it": 4.88}, "wavenumbers_cm-1": "197i 53 67 78 102 131 160 178 198 226 239 259 262 270 284 315 372 414 423 444 460 466 498 506 517 531 561 591 660 684 735 754 827 851 890 945 995 1018 1045 1055 1126 1203 1204 1336 1351 1406 1412 1416 1428 1899 1981 2907 2913 2981 2992 3003 3032", "structure_Å": "Ir1 0.00 0.00 1.81; C2 1.11 2.90 3.24; H3 1.43 1.90 3.55; H4 0.36 3.26 3.97; H5 1.98 3.56 3.26; C6 0.47 2.87 1.86; O7 -0.73 2.10 1.91; C8 0.16 4.17 1.19; H9 1.18 4.93 1.65; C10 -0.96 5.14 1.47; C11 -0.77 6.16 2.58; H12 -1.59 6.90 2.58; H13 0.17 6.72 2.45; H14 -0.76 5.65 3.56; O15 -2.22 4.43 1.75; C16 0.19 -1.87 1.38; O17 -0.42 -2.83 2.04; C18 -0.55 -0.29 3.56; O19 -0.96 -0.45 4.63; Ir(s) 0.29 0.49 -0.79; Al(l) -2.18 -0.11 0.72; Ir(s) 2.02 2.27 0.25; Al(l) -2.25 2.72 0.85; Ir(s) -0.25 3.29 -0.77; Ir(s) 1.75 5.03 0.07; Ir(s) -0.89 5.93 -0.55; Al(l) -3.35 5.38 0.63; Ir(s) 0.74 -2.18 -0.49; Al(l) -1.69 -3.05 0.74"}}, "doubts": ["Some of these results are doubtful; see the notes after them."], "notes_on_the_results": {"doubts": ["In rev-vdW-DF2 2 of 4 starts of Ir(acac)(CO)2* didn't stay as they were. The lowest of those became Ir(CO)* + acac* + CO*, 2.83 eV below the given state, which may be short-lived."]}, "run_times": ["a search for a fragment's layers with the learned potential PET-MAD (160 atoms): 3,839 s on 16 vCPUs (AMD EPYC).", "anneals by molecular dynamics, and relaxations with a learned potential, and not DFT (128 atoms): 118 s on one shared H100.", "relaxations with a learned potential, and not DFT (128 atoms): 1 s on one shared H100.", "rev-vdW-DF2 relaxation of a slab in our DFT code, 4 runs (128 atoms): 188 to 213 s each on 16 vCPUs (AMD EPYC).", "rev-vdW-DF2 single point on a slab in our DFT code, with a search for lower electronic states, 4 runs (128 to 147 atoms): 131 to 1,614 s each on 16 vCPUs (AMD EPYC, Intel Xeon).", "a search for a fragment's poses with the learned potential PET-MAD (147 atoms): 3,430 s on 16 vCPUs (AMD EPYC).", "a search for a step's saddles with the learned potential PET-MAD (147 atoms): 2,152 s on 16 vCPUs (AMD EPYC).", "rev-vdW-DF2 search for a saddle and its ends in our DFT code, with the learned potential PET-MAD choosing the steps (147 atoms): 4,618 s on 16 vCPUs (Intel Xeon).", "r²SCAN+rVV10 single point on a slab in our DFT code, with a search for lower electronic states, 2 runs (128 to 147 atoms): 359 to 582 s each on 16 vCPUs (Intel Xeon).", "optB88-vdW single point on a slab in our DFT code, with a search for lower electronic states, 2 runs (128 to 147 atoms): 69 to 321 s each on 16 vCPUs (AMD EPYC, Intel Xeon).", "RPBE single point on a slab in our DFT code, with a search for lower electronic states, 2 runs (128 to 147 atoms): 69 to 88 s each on 16 vCPUs (AMD EPYC).", "rev-vdW-DF2 relaxation of a held top in our DFT code, with the learned potential PET-MAD choosing the steps (147 atoms): 354 s on 16 vCPUs (AMD EPYC).", "rev-vdW-DF2 force constants of an adsorbate by finite differences in our DFT code, 4 runs (147 atoms): 1,099 to 2,101 s each on 16 vCPUs (AMD EPYC, Intel Xeon)."]}